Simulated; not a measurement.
{"formula": "Cd3MnS4", "space_group": "P-43m", "property": "magnetic ground state among collinear orders", "method": {"name": "r²SCAN+rVV10", "program": "dft", "known_error": "On insulators without a U in our tests, it told rightly whether a magnet has a net moment or is an antiferromagnet in 124 of 135, missed measured ordered moments by 0.4 μB on average, and gave an order to 9 of 22 that really have none. Its competing phases and elements may have used any of our builds. Put on one zero, their energies agreed within 0.13 meV per atom in nine of ten, but about one magnetic run in fifty ended in another state."}, "notes": ["The moments are spins alone, and a site's is that within a sphere whose radius is about 0.4 of its atom's shortest bond.", "Without a U, the gap in r²SCAN+rVV10 of a compound with moments on an open d shell can be several times too narrow."], "caution": "Some of these results are doubtful; see the notes after them.", "structure": {"cell": {"a": 5.778}, "sites": [["Cd", "3c", 0, 0.5, 0.5], ["Mn", "1a", 0, 0, 0], ["S", "4e", 0.2413, 0.2413, 0.2413]], "relaxed_in": "r²SCAN+rVV10", "starting_structure": "a calculated one, made by putting other elements into a structure from the Materials Project or the Crystallography Open Database and relaxing it with the learned potential PET-OMat"}, "values": {"magnetic_order": "antiferromagnetic", "kind_of_order_is_decided_in_this_method": true, "net_moment_μB_per_formula_unit": 0.0, "site_moments_μB": {"Mn": [4.2, -4.2]}, "list_of_orders": [{"order": "the ground state's order (spins opposed in 2/3 of the Mn–Mn pairs at 5.78 Å)", "energy_meV_per_magnetic_atom": -8.8}, {"order": "spins opposed in 1/3 of the Mn–Mn pairs at 5.78 Å", "energy_meV_per_magnetic_atom": -8.6}, {"order": "spins opposed in all of the Mn–Mn pairs at 5.78 Å", "energy_meV_per_magnetic_atom": -1.2}, {"order": "parallel spins", "energy_meV_per_magnetic_atom": 0}]}, "ground_state": {"method": "r²SCAN+rVV10", "program": "dft", "energy_above_hull_meV_per_atom": 13}, "notes_on_the_results": {"notes": ["By their coarse meshes of k-points, the list's energies can be several meV off.", "Spins are opposed in 2/3 of the Mn–Mn pairs at 5.78 Å and in 2/3 at 8.17 Å. The spins form alternating (110) layers, 4.1 Å apart.", "This is the lowest state found from four collinear starts. The list's distances and energies, per Mn, are from rougher runs with fewer k-points, on the structure relaxed from parallel spins. With the full k-points, and relaxed only where that promised a gain, this state lies 8.6 meV per Mn below parallel spins. Relaxing this order promised next to no gain, so its structure is the one to which the parallel start relaxed."]}}